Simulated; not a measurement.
{"formula": "BaCu2GaS4", "space_group": "I-42m", "property": "magnetic ground state among collinear orders", "method": {"name": "r²SCAN", "program": "dft", "known_error": "On metals with no moment on V to Ni or in an f shell in our tests, it told rightly whether a magnet has a net moment or is an antiferromagnet in 4 of 7, gave moments to 7 of 18 that have no magnetic order, and made weak magnets' moments several times too large. Its competing phases and elements may have used any of our builds. Put on one zero, their energies agreed within 0.13 meV per atom in nine of ten, but about one magnetic run in fifty ended in another state."}, "notes": ["The moments are spins alone, and a site's is that within a sphere whose radius is about 0.4 of its atom's shortest bond."], "caution": "Some of these results are doubtful; see the notes after them.", "structure": {"cell": {"a": 6.403, "c": 8.253}, "sites": [["Ba", "2a", 0, 0, 0], ["Cu", "4d", 0, 0.5, 0.25], ["Ga", "2b", 0, 0, 0.5], ["S", "8i", 0.1986, 0.1986, 0.3301]], "relaxed_in": "r²SCAN", "starting_structure": "a calculated one from the Alexandria database"}, "values": {"magnetic_order": "antiferromagnetic", "kind_of_order_is_decided_in_this_method": false, "net_moment_μB_per_formula_unit": 0.0, "site_moments_μB": {"Cu": [0.18, -0.18], "S": [0.05, -0.05]}, "list_of_orders": [{"order": "parallel spins", "energy_meV_per_magnetic_atom": 0}, {"order": "the ground state's order (spins opposed in all of the Cu–Cu pairs at 4.13 Å and none at 4.53 Å)", "energy_meV_per_magnetic_atom": 3.1}, {"order": "spins opposed in all of the Cu–Cu pairs at 4.13 Å and half at 4.53 Å", "energy_meV_per_magnetic_atom": 5.0}, {"order": "no moments", "energy_meV_per_magnetic_atom": 12.5}]}, "ground_state": {"method": "r²SCAN", "program": "dft", "energy_above_hull_meV_per_atom": 71}, "notes_on_the_results": {"notes": ["By their coarse meshes of k-points, the list's energies can be several meV off.", "The magnetic order is undecided, since the lowest states are too close to rank with confidence. One of them has a net moment of 0.8 μB per formula unit, and the values are for another. Spins are opposed in all of the Cu–Cu pairs at 4.13 Å and in none at 4.53 Å. The spins form alternating (001) layers, 4.1 Å apart. The pairs that S bridges at over 140° are Cu–S–Cu at 4.53 Å (141°), all parallel. DFT often gives a metal weak moments that the real one lacks, so this one's may not be real.", "This is the lowest state found from nine collinear starts. The list's distances and energies, per Cu, are from rougher runs with fewer k-points, on the structure relaxed from parallel spins. With the full k-points, and relaxed only where that promised a gain, this state lies 2.2 meV per Cu below parallel spins. Relaxing this order promised next to no gain, so its structure is the one to which the parallel start relaxed."]}}